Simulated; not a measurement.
{"formula": "ZrTi2Cu2Zn2", "space_group": "C2/m", "property": "altermagnetism and spin splitting", "method": {"name": "r²SCAN", "program": "dft", "known_error": "Its classing of a given order agreed with a second analysis for all 137 antiferromagnets in our tests, so it is as sure as the calculated order and structure."}, "notes": ["The remaining notes are on the crystal's structure and ground state.", "r²SCAN can give a metal moments that are too large, or that the real one lacks, and can choose the wrong order."], "caution": "The crystal's structure or ground state is in some doubt; see the notes after the results.", "values": {"is_altermagnet": false, "largest_spin_moment_within_a_sphere_μB": 0.68}, "structure": {"cell": {"a": 9.024, "b": 4.247, "c": 5.629, "beta": 93.61}, "sites": [["Zr", "2a", 0, 0, 0], ["Ti", "4i", 0.3937, 0, 0.3102], ["Cu", "4i", 0.1262, 0, 0.4436], ["Zn", "4i", 0.3051, 0, 0.8107]], "relaxed_in": "r²SCAN", "starting_structure": "a calculated one from the Alexandria database"}, "ground_state": {"method": "r²SCAN", "program": "dft", "energy_above_hull_meV_per_atom": 96, "magnetic_order": "antiferromagnetic", "kind_of_order_is_decided_in_this_method": false}, "notes_on_the_results": {"notes": ["In the calculated order, spins are parallel out to 2.78 Å, and opposed in all of the Ti–Ti pairs at 4.06 Å and in none at 4.09 Å. The real crystal's pattern can be another.", "It isn't an altermagnet, since a translation takes one spin's atoms to the other's, which makes the two spins' bands the same at every k-point. None of the orders that were searched is one.", "The remaining notes are on the crystal's structure and ground state.", "The magnetic order is undecided, since the lowest states are too close to rank with confidence."]}}